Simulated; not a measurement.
{"formula": "Ba3Hf2O7", "space_group": "I4/mmm", "property": "electronic permittivity and Born charges", "method": {"name": "HSE06 perturbation theory, with the ions held, on the structure from r²SCAN", "program": "dft", "known_error": "In our tests of HSE06 on 19 crystals without moments, the electronic permittivity was typically 2% from the measured one, and at worst 35% too low."}, "notes": ["The indices and the reflectance, at normal incidence, hold well below the gap and above the vibrations, and the polarisability is by Clausius and Mossotti's relation. A single permittivity is a mean over directions, and the single index and the reflectance follow from the mean electronic permittivity. The principal indices are listed lowest first, and the birefringence is their spread.", "Tensors have x along a and y in the plane of a and b, and a Born tensor is that of the atom at its site's listed position, with a row for each direction of the field. An element's sites are numbered in the structure's order.", "The structure's stability wasn't tested in HSE06.", "The values leave out spin–orbit coupling.", "The remaining notes are on the crystal's structure and ground state.", "The gap in r²SCAN is typically 20 to 30% too narrow, by our tests."], "structure": {"cell": {"a": 4.174, "c": 21.812}, "sites": [["Ba", "2a", 0, 0, 0], ["Ba", "4e", 0, 0, 0.1861], ["Hf", "4e", 0, 0, 0.4032], ["O", "2b", 0, 0, 0.5], ["O", "4e", 0, 0, 0.3078], ["O", "8g", 0, 0.5, 0.0958]], "relaxed_in": "r²SCAN", "starting_structure": "a calculated one from the Materials Project"}, "values": {"electronic_permittivity": 3.94, "refractive_index": 1.98, "principal_refractive_indices": [1.98, 1.98, 1.99], "birefringence": 0.01, "reflectance_below_the_gap": 0.109, "electronic_polarisability_Å3_per_formula_unit": 22.4, "electronic_permittivity_tensor": [[3.92, 0, 0], [0, 3.92, 0], [0, 0, 3.96]], "born_charges_e": [{"site": "Ba1", "mean": 2.72, "tensor": [[2.76, 0, 0], [0, 2.76, 0], [0, 0, 2.64]]}, {"site": "Ba2", "mean": 2.69, "tensor": [[2.55, 0, 0], [0, 2.55, 0], [0, 0, 2.96]]}, {"site": "Hf", "mean": 5.44, "tensor": [[5.55, 0, 0], [0, 5.55, 0], [0, 0, 5.23]]}, {"site": "O1", "mean": -2.76, "tensor": [[-2.03, 0, 0], [0, -2.03, 0], [0, 0, -4.22]]}, {"site": "O2", "mean": -2.62, "tensor": [[-2.1, 0, 0], [0, -2.1, 0], [0, 0, -3.67]]}, {"site": "O3", "mean": -2.75, "tensor": [[-4.35, 0, 0], [0, -2.02, 0], [0, 0, -1.87]]}]}, "ground_state": {"method": "r²SCAN", "program": "dft", "energy_above_hull_meV_per_atom": 0, "magnetic_order": "none"}, "run_times": {"this_property": ["HSE06 single point (12 atoms, 25 k-points): 15 s on 16 vCPUs (AMD EPYC).", "HSE06 DFPT permittivity and Born charges with their ground state (12 atoms, 25 k-points): 1.7 min on 16 vCPUs (AMD EPYC).", "Together these used 31 vCPU-minutes."]}}